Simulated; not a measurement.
{"formula": "Nb12RuSn3", "space_group": "Pmmm", "property": "optical response and colour of a metal", "method": {"name": "r²SCAN", "program": "dft", "known_error": "In our tests on 21 metals, its reflectance near 633 nm missed the measured one by 4 percentage points in the median, but by 19 to 28 in copper, TiN and AuAl₂, and in an earlier test by 38 in VN."}, "notes": ["The spectrum is that of independent particles, without local fields or spin–orbit coupling. The free electrons' damping isn't calculated, but taken as 0.1 eV. The transitions between bands are smeared by 0.1 eV, and their lifetimes, which would smooth peaks and dips, are left out.", "A reflectance is a flat surface's at normal incidence, and the colour is that of its mirror reflection in daylight. They and ε are means over polarisations. The film is free-standing and has that mean ε, and the sunlight is AM1.5G. The sphere is far smaller than the wavelength, and a value for a range is a mean over photon energy.", "The lowest plasmon is taken as the first energy at which ε₁ rises through zero with an ε₂ under 2, or under 5 if that zero is sharp. The strongest peak of energy loss can lie far higher. Over 8 eV ε₁ often grazes zero, so the plasmon can be many eV wide, and another zero could have counted. Its energy hasn't been tested against measurement."], "values": {"unscreened_plasma_energy_of_free_electrons_eV": 2.4, "least_unscreened_plasma_energy_over_polarisations_eV": 2.2, "polarisation_of_plasmon_and_onset": "along b", "lowest_plasmon_eV": 19.67, "interband_onset_eV": null, "reflectance_percent": {"450 nm": 56, "550 nm": 61, "633 nm": 65, "650 nm": 66}, "permittivity_at_633_nm": {"ε1": -8.1, "ε2": 30}, "interband_ε2": {"0.5 eV": 124, "0.75 eV": 71, "1 eV": 55, "1.25 eV": 50, "1.5 eV": 41, "2 eV": 28, "3 eV": 18, "5 eV": 10}, "plasmonic_quality_−ε1/ε2_at_633_nm": 0.27, "colour_CIELAB": {"L*": 83, "a*": 1, "b*": 5, "C*": 5}, "sunlight_absorbed_by_an_opaque_piece_percent": 35, "daylight_through_a_10_nm_film_percent": 17, "width_of_hyperbolic_range_eV": 0.0, "absorption_of_a_small_sphere_in_water_um2_per_um3": {"400 to 700 nm": 12, "700 to 1350 nm": 3.2}, "mean_interband_ε2_from_800_to_2500_nm": 63}, "structure": {"cell": {"a": 5.252, "b": 5.255, "c": 10.556}, "sites": [["Nb", "2m", 0, 0.2572, 0], ["Nb", "2n", 0, 0.2435, 0.5], ["Nb", "2s", 0.5, 0, 0.1159], ["Nb", "2s", 0.5, 0, 0.37], ["Nb", "4x", 0.2559, 0.5, 0.2413], ["Ru", "1f", 0.5, 0.5, 0], ["Sn", "1h", 0.5, 0.5, 0.5], ["Sn", "2q", 0, 0, 0.2505]], "relaxed_in": "r²SCAN", "starting_structure": "a calculated one from the Alexandria database"}, "ground_state": {"method": "r²SCAN", "program": "dft", "energy_above_hull_meV_per_atom": 4, "magnetic_order": "none"}, "notes_on_the_results": {"notes": ["The free electrons' plasma energy is 2.40 eV (2.5 along a, 2.5 along b and 2.2 along c). The plasmon is given for light polarised along b, where the crystal conducts best. That polarisation's ε₁ first rises through zero at 0.95 eV, but with an ε₂ of 60 that is too damped to count as a plasmon. The lowest zero that is sharp, or has little loss, is the plasmon at 19.67 eV.", "For light polarised along b, the ε₂ of the transitions between bands is already over 1 at 0.3 eV, the lowest energy that is looked at, so no onset is given. A clear window, in which it stays under 1 just above the plasmon, is looked for only where the plasmon lies under 5 eV.", "At 633 nm, depending on the polarisation, it reflects 63% along a, 67% along b and 65% along c, a contrast of 3 points by the unrounded values.", "The absorption of a small sphere of it in water has no strong, clear peak between 0.5 and 5 eV, but rises to 52 μm² per μm³ by 5 eV. The sphere's plasmon needs ε₁ near −3.5 and a small ε₂.", "From 0.96 eV to 1.53 eV, ε₁ is negative for one polarisation and positive for another. But to count as hyperbolic it has to be larger in size than ε₂ in both, and no such range is 0.05 eV wide. Within that stretch it comes nearest at 1.20 eV, where ε is −0.33 + 55i along a, −7.0 + 53i along b and 5.7 + 47i along c."]}, "run_times": {"this_property": ["r²SCAN single point with independent-particle optics (16 atoms, 196 k-points, 98-point k-mesh for the optics, 258 bands, k·p interpolation between the k-points): 2.9 min on 4 vCPUs (AMD EPYC)."]}}